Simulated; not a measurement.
{"formula": "La5Pt2In", "space_group": "I4/mcm", "property": "magnetic ground state among collinear orders", "method": {"name": "r²SCAN", "program": "dft", "known_error": "On metals with no moment on V to Ni or in an f shell in our tests, it told rightly whether a magnet has a net moment or is an antiferromagnet in 4 of 7, gave moments to 7 of 18 that have no magnetic order, and made weak magnets' moments several times too large. Its competing phases and elements may have used any of our builds. Put on one zero, their energies agreed within 0.13 meV per atom in nine of ten, but about one magnetic run in fifty ended in another state."}, "notes": ["The moments are spins alone, and a site's is that within a sphere whose radius is about 0.4 of its atom's shortest bond.", "A label such as La1 counts that element's sites, in the structure's order.", "The values with spin–orbit coupling rest on a further run, with no atom moved and the spins started along c. All the others leave it out.", "The polarisation is averaged over about 0.1 eV."], "caution": "Some of these results are doubtful; see the notes after them.", "structure": {"cell": {"a": 8.24, "c": 14.175}, "sites": [["La", "4c", 0, 0, 0], ["La", "16l", 0.1594, 0.6594, 0.1366], ["Pt", "8h", 0.3632, 0.8632, 0], ["In", "4a", 0, 0, 0.25]], "relaxed_in": "r²SCAN", "starting_structure": "a calculated one from the Alexandria database"}, "values": {"magnetic_order": "ferromagnetic", "kind_of_order_is_decided_in_this_method": false, "net_moment_μB_per_formula_unit": 0.41, "magnetisation_T": 0.02, "site_moments_μB": {"La1": -0.04, "La2": 0.03}, "spin_polarisation_at_fermi_level_percent": 3, "with_spin_orbit": {"net_spin_moment_μB_per_formula_unit": 0.35}, "without_it_on_the_same_k_points": {"net_spin_moment_μB_per_formula_unit": 0.33}, "list_of_orders": [{"order": "parallel spins", "energy_meV_per_magnetic_atom": 0}, {"order": "no moments", "energy_meV_per_magnetic_atom": 3.5}]}, "ground_state": {"method": "r²SCAN", "program": "dft", "energy_above_hull_meV_per_atom": 13}, "notes_on_the_results": {"notes": ["By their coarse meshes of k-points, the list's energies can be several meV off.", "The magnetic order is undecided, since the lowest states are too close to rank with confidence. One of them has no moments, and the values are for another. DFT often gives a metal weak moments that the real one lacks, so this one's may not be real.", "This is the lowest state found from eight collinear starts. The list's distances and energies, per La, are from rougher runs with fewer k-points, on the structure relaxed from parallel spins. With the full k-points, and relaxed only where that promised a gain, the best other state lies 3.6 meV per La higher."]}}